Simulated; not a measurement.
{"formula": "Zr4CrBi2", "space_group": "I4/mcm", "property": "magnetic ground state among collinear orders", "method": {"name": "r²SCAN", "program": "dft", "known_error": "On metals of V to Ni other than oxides and halides in our tests, it told rightly whether a magnet has a net moment or is an antiferromagnet in 82 of 96, made strong magnets' net moments 14% too large on average, and gave moments to 13 of 22 that have no magnetic order. Its competing phases and elements may have used any of our builds. Put on one zero, their energies agreed within 0.13 meV per atom in nine of ten, but about one magnetic run in fifty ended in another state."}, "notes": ["The moments are spins alone, and a site's is that within a sphere whose radius is about 0.4 of its atom's shortest bond.", "The values with spin–orbit coupling rest on a further run, with no atom moved and the spins started along c. All the others leave it out.", "The polarisation is averaged over about 0.1 eV.", "Moments that are too large can reverse the polarisation's sign, as they do in iron.", "r²SCAN puts the magnetic metals Cr, Fe and Co too low in energy beside many of their compounds, so one that has been made can seem unstable, most of all where that element is among its competing phases.", "In our tests r²SCAN made most magnetic metals' net moments too large, a few by over half. A weak moment can be several times too large, and even a large one may not be real."], "caution": "Some of these results are doubtful; see the notes after them.", "structure": {"cell": {"a": 11.09, "c": 5.536}, "sites": [["Zr", "16k", 0.0809, 0.1963, 0], ["Cr", "4a", 0, 0, 0.25], ["Bi", "8h", 0.1414, 0.6414, 0]], "relaxed_in": "r²SCAN", "starting_structure": "a guess, made by putting other elements into another crystal's structure, and relaxing or resizing it with learned potentials"}, "values": {"magnetic_order": "ferrimagnetic", "kind_of_order_is_decided_in_this_method": true, "net_moment_μB_per_formula_unit": 0.02, "magnetisation_T": 0.001, "site_moments_μB": {"Zr": 0.27, "Cr": -1.87, "Bi": -0.04}, "spin_polarisation_at_fermi_level_percent": 50, "with_spin_orbit": {"sizes_of_spin_moments_μB": {"Zr": 0.28, "Cr": 1.88}, "net_spin_moment_μB_per_formula_unit": 0.06}, "without_it_on_the_same_k_points": {"sizes_of_spin_moments_μB": {"Zr": 0.27, "Cr": 1.87}, "net_spin_moment_μB_per_formula_unit": 0.04}, "list_of_orders": [{"order": "parallel spins on Cr", "energy_meV_per_magnetic_atom": 0}, {"order": "spins opposed in none of the Cr–Cr pairs at 2.77 Å and 1/4 at 7.84 Å", "energy_meV_per_magnetic_atom": 10.8}, {"order": "spins opposed in none of the Cr–Cr pairs at 2.77 Å and half at 7.84 Å", "energy_meV_per_magnetic_atom": 20}, {"order": "spins opposed in none of the Cr–Cr pairs at 2.77 Å and all at 7.84 Å", "energy_meV_per_magnetic_atom": 40}, {"order": "spins opposed in all of the Cr–Cr pairs at 2.77 Å and all at 7.84 Å (1.2 μB on Cr)", "energy_meV_per_magnetic_atom": 99}]}, "ground_state": {"method": "r²SCAN", "program": "dft", "energy_above_hull_meV_per_atom": 7}, "notes_on_the_results": {"notes": ["By their coarse meshes of k-points, the list's energies can be several meV off.", "The sites' moments are largely cancelled by an opposed spin that is spread over the other atoms and between them.", "This is the lowest state found from 15 collinear starts. The list's distances and energies, per Cr, are from rougher runs with fewer k-points, on the structure relaxed from parallel spins. With the two compared states relaxed and with the full k-points, the best other state of short period whose large spins aren't parallel (spins opposed in none of the pairs at 2.77 Å and half at 7.84 Å) lies 18.1 meV per Cr higher. An order that turns over less often, as with two layers up and two down, or unevenly, as with one spin in four, lies closer to parallel spins, at +9.9 meV per Cr with the full k-points, but isn't counted as the best other state. The list leaves out further states, from +81 up.", "The spin of the negative moments has a gap of 0.23 eV, with the Fermi level within 0.05 eV of its lower edge."]}}